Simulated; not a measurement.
{"formula": "Hf2TaSi2", "space_group": "P4/mbm", "property": "plasma frequency and Fermi velocity", "method": {"name": "r²SCAN", "program": "The DFT code and BoltzTraP2 26.3.1", "known_error": "In our tests on 28 metals, its plasma frequencies missed the measured ones by 13% in the median and were mostly too high, most of all in the magnets Fe and FeSn, at 1.7 and 2.6 times the measured."}, "notes": ["BoltzTraP2 interpolated the bands from 130 irreducible k-points. The sums over the Fermi surface are at 300 K, without spin–orbit coupling. The plasma frequency is Drude's, unscreened. All electrons are taken to have one mean free path λ, which isn't calculated. Correlations that make electrons heavier are left out."], "values": {"plasma_frequency_eV": 3.72, "rms_fermi_velocity_1e5_m_per_s": 5.45, "resistivity_times_mean_free_path_1e-16_ohm_m2": 19.9, "lowest_plasma_frequency_eV": 3.54, "highest_plasma_frequency_eV": 3.81, "resistivity_times_mean_free_path_along_best_axis_1e-16_ohm_m2": 19.4, "resistivity_times_mean_free_path_along_worst_axis_1e-16_ohm_m2": 21.0}, "structure": {"cell": {"a": 6.795, "c": 3.703}, "sites": [["Hf", "4g", 0.1751, 0.6751, 0], ["Ta", "2b", 0, 0, 0.5], ["Si", "4h", 0.3745, 0.8745, 0.5]], "relaxed_in": "r²SCAN", "starting_structure": "a calculated one, made by putting other elements into a structure from the Materials Project or the Crystallography Open Database and relaxing it with the learned potential PET-OMat"}, "ground_state": {"method": "r²SCAN", "program": "dft", "energy_above_hull_meV_per_atom": 0, "magnetic_order": "none"}, "notes_on_the_results": {"notes": ["The plasma frequency is 3.81 eV in the ab plane and 3.54 along c, with a root mean square of 3.72. On their own k-mesh, these sums have 0.31 states per eV and atom at the Fermi level.", "The resistivity times λ is 19.4 × 10⁻¹⁶ Ω m² in the ab plane and 21.0 along c, with a harmonic mean of 19.9."]}, "run_times": {"this_property": ["r²SCAN single point with band energies (10 atoms, 252 k-points, bands at 54 k-points): 15 s on 4 vCPUs (AMD EPYC).", "r²SCAN single point with band energies, 2 runs (10 atoms, 252 k-points): 10 s (bands at 130 k-points) and 14 s (bands at 320 k-points) on 16 vCPUs (AMD EPYC).", "BoltzTraP2, band interpolation and Boltzmann transport, 2 runs (10 atoms, 6 bands): 3 s (54 irreducible k-points) and 3 s (130 irreducible k-points) on 4 vCPUs (Intel Xeon).", "Together these used 7.8 vCPU-minutes."]}}